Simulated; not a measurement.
{"subject": "A step of wet etching: the Si–Si bond of Si(SiH₃)(OH)₂–SiH₃, attacked in water by H₂O₂, as an oxidant, with 1 further water molecule", "context": "The cluster is a free molecule that stands for one site of silicon, with no lattice to hold it. The etchant is met in peroxide baths. Clusters and etchants are crossed systematically, so this needn't be a workable etch, and one step's rate isn't a film's etch rate.", "cluster_smiles": "O[Si:1](O)([SiH3])[SiH3:2]", "etchant_smiles": "[OH:3][OH:4]", "numbered_atoms": "1 is the centre, 2 leaves it, and 3 or an atom like it attacks, and parts from 4. Protons on N, O, S and halogens are free to move, so the names are of the starting forms.", "total_charge": 0, "method": {"search": "A learned potential (OrbMol-v2), with a correction for the solvent that we fitted to DFT, searched at random for the complexes, intermediates and saddles, with protons passing directly or by way of the other molecules. It kept only paths on which the named etchant breaks the named bond, though a water may bind the centre too, and which leave the cluster's other bonds whole. So an attack by another of the molecules, on another bond or on a capping group may be faster. Most of that search ran on a quicker network that we taught to copy the potential, which then refined the lowest. A further search sought only a 1,2-shift, in which the oxidant's O binds one end of the bond, and the other end moves on to it as the oxidant splits. All structures are closed shells, so no path by way of radicals, or of the solid's own electrons and holes, was searched.", "structures_and_vibrations": "B3LYP-D4 in PySCF, in a C-PCM continuum of water with SMD's radii (but at least 2 Å for metals), then converged the lowest candidates, followed each saddle downhill to both its ends by relaxations in short steps, and gave the vibrations, by differences of its forces. Its basis is def2-SVP on H to F, and def2-TZVP on heavier atoms without the main groups' f functions, with diffuse functions on N, chalcogens and halogens. Every structure, vibration and energy here is from DFT or beyond. ", "energies": "Final energies are single points by PySCF, in the def2-TZVPD basis with density fitting, in SMD's continuum of water at 25 °C, with SMD18's radii for Br and I and at least 2 Å for each metal. Elements past Kr have def2's scalar-relativistic core potentials, and there is no other relativity, no spin–orbit coupling and no counterpoise correction. The second continuum is C-PCM, with 1.2 times the van der Waals radii (1.32 Å for H, and at least 2.4 Å for metals) and no surface tensions. The values in a vacuum are on the same structures. There most ions with two or more negative charges don't bind their last electrons, which only the basis holds in. CCSD(T) is a composite estimate of its basis limit in a vacuum, with ωB97M-V's solvation energy added: Hartree–Fock in quadruple zeta, MP2's correlation extrapolated from triple and quadruple zeta (both by PySCF), and Psi4's DLPNO-CCSD(T) less its local MP2 in triple zeta, with its normal cut-offs, but for a tight one on pairs and looser ones on triples. The bases are jun-cc-pV(n+d)Z for H, B to F and Al to Cl, cc-pwCVnZ for the d block, and aug-cc-pwCVnZ less its highest diffuse shell for the heavier p block, with core potentials from Cu on. The d block's outer cores and the heavier p block's d shells are correlated, and other cores are frozen. On 14 small reactions of ours, the local approximation was 0.014 eV (0.6% of their mean size) from canonical CCSD(T) on average, and at most 0.04 eV (3%), and bound every complex a little too weakly.", "charges_and_bond_orders": "Charges, Wiberg's bond orders (both in intrinsic atomic orbitals) and frontier levels are ωB97M-V's in SMD. Atoms are numbered by their lines in that point's own structure, and angles are in degrees.", "free_energies": "A free energy adds to each method's energy the zero-point and thermal terms of a rigid rotor and harmonic oscillator, with Grimme's free-rotor entropy for soft modes, at 1 mol/L. Each state is the lowest arrangement that was found for it, with no symmetry number or entropy of conformers, so values are for one bond. Changes of conformer and of hydrogen bonds, the moves of protons away from an intermediate's centre or within the reactants' and products' complexes, and a metal's uptake of water are all taken to be fast.", "barriers_and_rates": "The barrier is the largest rise in free energy along the path, from the separate reactants, their complex, or any intermediate that is reached before that rise's top. B3LYP-D4, with estimated thermal terms, judges which minima off the path are so reached. But where such a minimum seemed deep enough to raise the barrier, and its way in lay within about 30 kJ/mol of that top, ωB97M-V at 25 °C settles it for all methods. Every method's barrier is along the path that is lowest by ωB97M-V, which needn't be its own lowest. Rates are Eyring's, with no tunnelling or recrossing. The continuum is that of pure water at 25 °C at every temperature, which is a rough stand-in for a hot or concentrated bath, and its own entropy is counted in the energy. Bringing molecules together costs a gas's entropy here, so a barrier from the separate reactants probably grows too fast with temperature, by roughly 15 kJ/mol in 100 K, and these rates give no reliable activation energy."}, "known_errors": "These calculations missed their check against measurements, in every method. On 31 measured rates of molecules in water, ωB97M-V's barriers are 13 kJ/mol (17%) off on average, which is over a hundredfold in rate. It orders 49 of 53 clearly different pairs of molecules' rates rightly, but its differences are about as far off as the measured ones are large. Against 19 etch rates of Si, Ge and their compounds, each taken as one site's barrier, it's 27 kJ/mol (30%) off, and orders only 16 of 21 clear pairs rightly, so it doesn't predict selectivities. Its 22 activation energies are 30 kJ/mol (51%) too low on average. No molecule tested an oxidation, fluoride's attack on Si, or any bond of Si or Ge but Si–O, and nothing tested HfO₂, ZrO₂, a low-k film or any III–V compound but AlN. For Si–Si and Si–H bonds, ωB97M-V's barriers are 4 kJ/mol (5%) off on average against five etch rates of silicon, in baths with no oxidant. In our oxidations by peroxides, ωB97M-V is on average 14 kJ/mol (about 12% of the barrier) above CCSD(T) at 100 highest saddles whose O–O is over 1.7 Å, by up to 49, but on average level with it at 292 shorter ones. So a barrier with a long O–O is probably too high, and its choice between two mechanisms with unlike O–O lengths is unreliable. The products' complex is the lowest oxidised form that was found, which may lie further steps beyond the last saddle. In our own tests, three new searches in place of the one, with an earlier and less thorough way of following them up, moved 102 barriers by 4 kJ/mol (6%) on average, 13 of them by over 10, and by at most 26. Converging and vibrating the structures again in a triple-zeta basis on every atom moved 21 smaller cases' barriers by 1.2 kJ/mol (1.4%) on average, and by at most 4. The forces leave out the grid's response. Adding it, on a finer grid, moved 34 structures' free energies by 0.3 kJ/mol on average (0.4% of a typical barrier), and by at most 3.", "separate_reactants": {"about": "The zero of every level is the cluster alone at 1 mol/L, and the etchant together with its waters at 1 mol/L, each in the continuum.", "cluster": {"centre": "Si2", "centre's_charge": 1.08, "centre's_neighbours": [{"atoms": "Si2–Si5", "group": "SiH₃, which leaves", "length_ang": 2.353, "bond_order": 0.93, "charge": 0.33}, {"atoms": "Si2–O1", "group": "OH", "length_ang": 1.664, "bond_order": 0.75, "charge": -0.91, "hydrogen_bonds_accepted": 0, "angle_from_the_leaving_atom": 111}, {"atoms": "Si2–O3", "group": "OH", "length_ang": 1.664, "bond_order": 0.75, "charge": -0.91, "hydrogen_bonds_accepted": 0, "angle_from_the_leaving_atom": 104}, {"atoms": "Si2–Si4", "group": "SiH₃", "length_ang": 2.353, "bond_order": 0.93, "charge": 0.33, "angle_from_the_leaving_atom": 115}], "highest_filled_eV": -9.265, "lowest_empty_eV": 0.773}, "etchant_with_its_waters": {"molecules": "H₂O₂ + H₂O", "highest_filled_eV": -10.835}}, "mechanism": "oxidation in several steps", "lowest_path_found": [{"point": "the reactants' complex", "molecules": "Si₃H₈O₂ + H₂O₂ + H₂O", "free_energy_at_25_C_kJ_per_mol": {"ωB97M-V": 21.8, "PBE0-D3(BJ)": 18.6, "r²SCAN-D4": 18.0, "LC-ωPBE-D3(BJ)": 23.5, "CCSD(T)": 22.2, "ωB97M-V in C-PCM": 23.4}, "energy_without_thermal_terms_by_ωB97M-V_kJ_per_mol": -33.9, "centre": "Si2", "centre's_charge": 1.05, "centre's_neighbours": [{"atoms": "Si2–Si5", "group": "SiH₃, which leaves", "length_ang": 2.355, "bond_order": 0.93, "charge": 0.33}, {"atoms": "Si2–O1", "group": "OH", "length_ang": 1.653, "bond_order": 0.78, "charge": -0.92, "hydrogen_bonds_accepted": 0, "angle_from_the_leaving_atom": 111}, {"atoms": "Si2–O3", "group": "OH", "length_ang": 1.679, "bond_order": 0.72, "charge": -0.87, "hydrogen_bonds_accepted": 1, "angle_from_the_leaving_atom": 104}, {"atoms": "Si2–Si4", "group": "SiH₃", "length_ang": 2.352, "bond_order": 0.94, "charge": 0.35, "angle_from_the_leaving_atom": 115}]}, {"point": "saddle 1", "what": "Between the two ends of its descents, Si2–O6 forms, H9 moves from O8 to O1 and H20 moves from O6 to O8.", "unstable_mode_per_cm": "267i", "that_mode_mostly_changes": ["O1–H9", "O6–H20", "O8–H9"], "free_energy_at_25_C_kJ_per_mol": {"ωB97M-V": 105.6, "PBE0-D3(BJ)": 106.3, "r²SCAN-D4": 91.2, "LC-ωPBE-D3(BJ)": 112.3, "CCSD(T)": 115.2, "ωB97M-V in C-PCM": 109.4}, "energy_without_thermal_terms_by_ωB97M-V_kJ_per_mol": 46.7, "centre": "Si2", "centre's_charge": 1.09, "centre's_neighbours": [{"atoms": "Si2–Si5", "group": "SiH₃, which leaves", "length_ang": 2.37, "bond_order": 0.88, "charge": 0.29}, {"atoms": "Si2–O1", "group": "OH", "length_ang": 1.756, "bond_order": 0.59, "charge": -0.8, "hydrogen_bonds_accepted": 1, "angle_from_the_leaving_atom": 117}, {"atoms": "Si2–O3", "group": "OH", "length_ang": 1.75, "bond_order": 0.6, "charge": -0.95, "hydrogen_bonds_accepted": 0, "angle_from_the_leaving_atom": 96}, {"atoms": "Si2–Si4", "group": "SiH₃", "length_ang": 2.36, "bond_order": 0.91, "charge": 0.32, "angle_from_the_leaving_atom": 124}, {"atoms": "Si2–O6", "group": "O(O)", "length_ang": 1.898, "bond_order": 0.44, "charge": -0.55, "hydrogen_bonds_accepted": 1, "angle_from_the_leaving_atom": 83}], "other_changing_bonds": [{"atoms": "O1–H9", "length_ang": 1.342, "bond_order": 0.3}, {"atoms": "O6–H20", "length_ang": 1.656, "bond_order": 0.14}, {"atoms": "O8–H9", "length_ang": 1.11, "bond_order": 0.52}]}, {"point": "intermediate 1", "what": "an adduct", "molecules": "Si₃H₁₀O₄ + H₂O", "free_energy_at_25_C_kJ_per_mol": {"ωB97M-V": 71.6, "PBE0-D3(BJ)": 69.9, "r²SCAN-D4": 55.9, "LC-ωPBE-D3(BJ)": 82.0, "CCSD(T)": 75.3, "ωB97M-V in C-PCM": 69.3}, "energy_without_thermal_terms_by_ωB97M-V_kJ_per_mol": 18.3, "centre": "Si2", "centre's_charge": 1.13, "centre's_neighbours": [{"atoms": "Si2–Si5", "group": "SiH₃, which leaves", "length_ang": 2.415, "bond_order": 0.81, "charge": 0.26}, {"atoms": "Si2–O1", "group": "OH", "length_ang": 1.681, "bond_order": 0.71, "charge": -0.9, "hydrogen_bonds_accepted": 0, "angle_from_the_leaving_atom": 100}, {"atoms": "Si2–O3", "group": "OH₂", "length_ang": 2.004, "bond_order": 0.31, "charge": -0.72, "hydrogen_bonds_accepted": 0, "angle_from_the_leaving_atom": 170}, {"atoms": "Si2–Si4", "group": "SiH₃", "length_ang": 2.356, "bond_order": 0.9, "charge": 0.3, "angle_from_the_leaving_atom": 101}, {"atoms": "Si2–O6", "group": "O(O)", "length_ang": 1.727, "bond_order": 0.66, "charge": -0.54, "hydrogen_bonds_accepted": 0, "angle_from_the_leaving_atom": 82}]}, {"point": "saddle 2", "what": "Between the two ends of its descents, Si5–O6 forms, Si2–Si5 breaks, O6–O7 breaks and H19 moves from O1 to O7.", "unstable_mode_per_cm": "402i", "that_mode_mostly_changes": ["O6–O7", "Si5–O6"], "free_energy_at_25_C_kJ_per_mol": {"ωB97M-V": 85.9, "PBE0-D3(BJ)": 74.2, "r²SCAN-D4": 43.4, "LC-ωPBE-D3(BJ)": 105.2, "CCSD(T)": 80.8, "ωB97M-V in C-PCM": 83.8}, "energy_without_thermal_terms_by_ωB97M-V_kJ_per_mol": 35.2, "centre": "Si2", "centre's_charge": 1.2, "centre's_neighbours": [{"atoms": "Si2–Si5", "group": "SiH₃, which leaves", "length_ang": 2.46, "bond_order": 0.69, "charge": 0.28}, {"atoms": "Si2–O1", "group": "OH₂", "length_ang": 1.889, "bond_order": 0.39, "charge": -0.72, "hydrogen_bonds_accepted": 0, "angle_from_the_leaving_atom": 163}, {"atoms": "Si2–O3", "group": "OH", "length_ang": 1.677, "bond_order": 0.71, "charge": -0.91, "hydrogen_bonds_accepted": 0, "angle_from_the_leaving_atom": 100}, {"atoms": "Si2–Si4", "group": "SiH₃", "length_ang": 2.355, "bond_order": 0.89, "charge": 0.29, "angle_from_the_leaving_atom": 98}, {"atoms": "Si2–O6", "group": "O(O)", "length_ang": 1.703, "bond_order": 0.69, "charge": -0.57, "hydrogen_bonds_accepted": 0, "angle_from_the_leaving_atom": 74}], "other_changing_bonds": [{"atoms": "Si5–O6", "length_ang": 2.563, "bond_order": 0.14}, {"atoms": "O6–O7", "length_ang": 1.612, "bond_order": 0.82}]}, {"point": "the products' complex", "molecules": "Si₃H₈O₃ + 2 H₂O", "free_energy_at_25_C_kJ_per_mol": {"ωB97M-V": -534.2, "PBE0-D3(BJ)": -510.6, "r²SCAN-D4": -526.0, "LC-ωPBE-D3(BJ)": -520.7, "CCSD(T)": -542.0, "ωB97M-V in C-PCM": -536.8}, "energy_without_thermal_terms_by_ωB97M-V_kJ_per_mol": -591.2, "centre": "Si2", "centre's_charge": 1.51, "centre's_neighbours": [{"atoms": "Si2–Si5", "group": "SiH₃(O), which leaves", "length_ang": 3.135, "bond_order": 0, "charge": 1.04}, {"atoms": "Si2–O1", "group": "OH", "length_ang": 1.642, "bond_order": 0.78, "charge": -0.93, "hydrogen_bonds_accepted": 0}, {"atoms": "Si2–O3", "group": "OH", "length_ang": 1.643, "bond_order": 0.78, "charge": -0.93, "hydrogen_bonds_accepted": 0}, {"atoms": "Si2–Si4", "group": "SiH₃", "length_ang": 2.335, "bond_order": 0.92, "charge": 0.33}, {"atoms": "Si2–O7", "group": "O(Si)", "length_ang": 1.65, "bond_order": 0.69, "charge": -1.02, "hydrogen_bonds_accepted": 0}]}], "barrier": {"at_25_C_kJ_per_mol": {"ωB97M-V": 105.6, "PBE0-D3(BJ)": 106.3, "r²SCAN-D4": 91.2, "LC-ωPBE-D3(BJ)": 112.3, "CCSD(T)": 115.2, "ωB97M-V in C-PCM": 109.4}, "range_over_the_methods_kJ_per_mol": 24.0, "that_range_as_percent_of_ωB97M-V's_barrier": 23, "by_ωB97M-V_it_runs": "from the separate reactants to saddle 1", "its_parts_by_ωB97M-V_kJ_per_mol": {"energy_in_a_vacuum": 47.9, "the_continuum": -1.2, "zero_point_energy": 4.0, "thermal_enthalpy": -5.3, "minus_T_times_entropy": 60.1}, "the_same_rise_by_the_structures'_B3LYP-D4_kJ_per_mol": 109.6}, "rates": [{"celsius": 25, "barrier_by_ωB97M-V_kJ_per_mol": 105.6, "log10_of_the_rate_per_second_with_1_mol_per_L_of_etchant": {"ωB97M-V": -5.7, "PBE0-D3(BJ)": -5.8, "r²SCAN-D4": -3.2, "LC-ωPBE-D3(BJ)": -6.9, "CCSD(T)": -7.4, "ωB97M-V in C-PCM": -6.4}, "log10_of_the_dilute_rate_constant_from_the_separate_reactants_by_ωB97M-V_L_per_mol_s": -5.7}, {"celsius": 80, "barrier_by_ωB97M-V_kJ_per_mol": 116.7, "log10_of_the_rate_per_second_with_1_mol_per_L_of_etchant": {"ωB97M-V": -4.4, "PBE0-D3(BJ)": -4.5, "r²SCAN-D4": -2.3, "LC-ωPBE-D3(BJ)": -5.4, "CCSD(T)": -5.8, "ωB97M-V in C-PCM": -5.0}}], "another_path": {"mechanism": "oxidation in one step", "points": ["the reactants' complex", {"point": "saddle 3", "what": "Between the two ends of its descents, Si2–O6 forms, Si5–O6 forms, Si2–Si5 breaks, O6–O7 breaks, H17 moves from O6 to O8 and H19 moves from O8 to O7.", "unstable_mode_per_cm": "526i", "that_mode_mostly_changes": ["O6–O7", "Si5–O6", "Si2–O6"], "free_energy_at_25_C_kJ_per_mol": {"ωB97M-V": 120.8, "PBE0-D3(BJ)": 101.9, "r²SCAN-D4": 57.9, "LC-ωPBE-D3(BJ)": 147.2, "CCSD(T)": 104.4, "ωB97M-V in C-PCM": 122.4}, "energy_without_thermal_terms_by_ωB97M-V_kJ_per_mol": 71.3, "centre": "Si2", "centre's_charge": 1.24, "centre's_neighbours": [{"atoms": "Si2–Si5", "group": "SiH₃, which leaves", "length_ang": 2.473, "bond_order": 0.65, "charge": 0.32}, {"atoms": "Si2–O1", "group": "OH", "length_ang": 1.663, "bond_order": 0.73, "charge": -0.91, "hydrogen_bonds_accepted": 0, "angle_from_the_leaving_atom": 118}, {"atoms": "Si2–O3", "group": "OH", "length_ang": 1.666, "bond_order": 0.73, "charge": -0.91, "hydrogen_bonds_accepted": 0, "angle_from_the_leaving_atom": 123}, {"atoms": "Si2–Si4", "group": "SiH₃", "length_ang": 2.396, "bond_order": 0.82, "charge": 0.28, "angle_from_the_leaving_atom": 90}, {"atoms": "Si2–O6", "group": "OH(O)", "length_ang": 1.882, "bond_order": 0.4, "charge": -0.45, "hydrogen_bonds_accepted": 0, "angle_from_the_leaving_atom": 71}], "other_changing_bonds": [{"atoms": "Si5–O6", "length_ang": 2.587, "bond_order": 0.16}, {"atoms": "O6–O7", "length_ang": 1.69, "bond_order": 0.73}, {"atoms": "O6–H17", "length_ang": 1.036, "bond_order": 0.63}, {"atoms": "O8–H17", "length_ang": 1.524, "bond_order": 0.19}]}, "the products' complex"], "barrier_at_25_C_kJ_per_mol": {"ωB97M-V": 120.8, "PBE0-D3(BJ)": 101.9, "r²SCAN-D4": 57.9, "LC-ωPBE-D3(BJ)": 147.2, "CCSD(T)": 104.4, "ωB97M-V in C-PCM": 122.4}}, "net_reaction": {"about": "That bond's reaction with the neutral reagent, between separate molecules in the continuum with no explicit water, each at 1 mol/L but for water, which is pure. The path's own products may differ from these, as by taking up water. Against eight measured equilibria, ωB97M-V's net reactions are 28 kJ/mol (109%) too favourable for the four in which HF replaces a borate's OH, and 6 (47%) off on average for the rest.", "smiles": "OO + O[Si](O)([SiH3])[SiH3] >> O + O[Si](O)([SiH3])O[SiH3]", "free_energy_at_25_C_kJ_per_mol": {"ωB97M-V": -546.1, "PBE0-D3(BJ)": -519.1, "r²SCAN-D4": -534.9, "LC-ωPBE-D3(BJ)": -534.3, "CCSD(T)": -556.0, "ωB97M-V in C-PCM": -548.6}, "energy_without_thermal_terms_by_ωB97M-V_kJ_per_mol": -561.4}, "other_saddles_or_held_points": {"about": "These are the structures' own B3LYP-D4 energies, with no thermal terms, above the reactants' complex. None is on the paths above.", "list": [{"between": ["intermediate 1", "an adduct"], "is_a_saddle": true, "energy_kJ_per_mol": 86.2, "changing_bonds_ang": ["O–H 1.20", "O–H 1.21"]}, {"between": ["the reactants' complex", "the products' complex"], "is_a_saddle": true, "energy_kJ_per_mol": 120.2, "changing_bonds_ang": ["Si–Si 2.40", "Si–O 2.35", "Si–O 1.90", "O–O 1.55"]}, {"between": ["the products' complex", "an intermediate with the bond whole"], "is_a_saddle": true, "energy_kJ_per_mol": 141.5, "changing_bonds_ang": ["O–H 1.05", "Si–Si 2.39", "Si–O 2.23", "O–O 1.51", "O–H 1.46"]}]}, "starts_in_the_search": 17092, "series": ["Si–SiH₃, with OH or SiH₃ on the centre, in which what changes is the number of SiH₃ groups on the centre", "Si(SiH₃)–SiH₃, with H or OH on the centre, in which what changes is the number of OH groups on the centre", "Si(SiH₃)–SiH₃, with OH or F on the centre, in which what changes is the number of F groups on the centre", "M(OH)₂ with two M′H₃ groups, one of which leaves, in which what changes is the elements M and M′", "Si(SiH₃)(OH)₂–SiH₃ with each etchant"], "structures_ang": {"the separate cluster": ["O -1.272 -1.494 0.429", "Si -0.250 -0.180 0.429", "O -0.117 0.490 1.946", "Si -1.259 1.321 -1.077", "Si 1.951 -0.820 -0.104", "H -1.014 -2.288 0.924", "H -0.899 0.903 2.347", "H -2.605 1.724 -0.587", "H -0.422 2.542 -1.217", "H -1.409 0.693 -2.417", "H 2.867 0.349 -0.034", "H 1.998 -1.378 -1.482", "H 2.433 -1.861 0.844"], "the reactants' complex": ["O 0.747 -1.386 -0.047", "Si -0.729 -0.644 0.017", "O -0.970 0.340 -1.322", "Si -2.322 -2.375 0.053", "Si -0.827 0.852 1.832", "O 0.748 2.463 -1.535", "O 1.882 1.771 -2.095", "O 2.789 0.434 0.128", "H 1.542 -0.803 0.037", "H -1.087 -0.074 -2.193", "H -3.690 -1.803 0.160", "H -2.241 -3.184 -1.194", "H -2.086 -3.267 1.218", "H 0.352 1.759 1.821", "H -2.065 1.675 1.784", "H -0.818 0.087 3.108", "H 0.058 1.753 -1.508", "H 2.280 1.329 -1.303", "H 2.732 0.961 0.942", "H 3.705 0.112 0.097"], "saddle 1": ["O 0.933 -0.884 1.094", "Si 0.514 0.388 -0.041", "O 1.972 1.299 0.288", "Si 1.133 0.114 -2.302", "Si -0.984 2.054 0.732", "O -1.086 -0.590 -0.331", "O -0.842 -1.813 -1.105", "O -1.141 -1.780 1.927", "H -0.091 -1.494 1.712", "H 2.069 1.656 1.185", "H -0.023 0.011 -3.235", "H 1.946 1.274 -2.771", "H 1.983 -1.093 -2.516", "H -0.369 2.845 1.839", "H -2.310 1.580 1.220", "H -1.256 3.019 -0.374", "H 1.757 -0.756 1.590", "H -1.471 -1.707 -1.840", "H -1.235 -2.747 1.862", "H -1.500 -1.375 1.066"], "intermediate 1": ["O -1.116 0.618 -1.055", "Si -0.300 -0.310 0.084", "O 1.245 0.864 -0.418", "Si -0.059 0.602 2.242", "Si -1.943 -2.030 0.502", "O 0.688 -1.672 -0.310", "O 2.146 -1.508 -0.541", "O 1.091 2.366 -2.586", "H -2.029 0.353 -1.240", "H 1.158 1.433 -1.244", "H 1.275 0.263 2.814", "H -0.176 2.087 2.225", "H -1.090 0.081 3.183", "H -3.262 -1.426 0.871", "H -1.545 -2.880 1.662", "H -2.226 -2.960 -0.633", "H 0.164 2.499 -2.842", "H 2.027 0.281 -0.538", "H 1.438 3.261 -2.439", "H 2.513 -1.923 0.262"], "saddle 2": ["O -0.633 -1.374 -0.282", "Si 0.142 0.288 0.170", "O -0.807 0.981 -1.026", "Si 2.268 -0.451 -0.522", "Si 0.853 2.300 1.393", "O -0.331 0.061 1.790", "O -0.938 -1.372 2.212", "O -2.440 -1.569 -2.136", "H -1.337 -1.434 -1.012", "H -0.732 1.940 -1.138", "H 2.790 -1.478 0.423", "H 2.231 -1.061 -1.880", "H 3.252 0.666 -0.552", "H 1.355 3.297 0.394", "H 2.004 2.006 2.294", "H -0.176 3.015 2.200", "H -2.500 -0.737 -2.634", "H -1.806 -1.073 2.540", "H -0.983 -1.766 0.564", "H -2.213 -2.241 -2.799"], "the products' complex": ["O 1.259 -0.224 1.404", "Si -0.315 -0.343 0.951", "O -0.572 -1.581 -0.098", "Si -1.622 -0.688 2.855", "Si -1.587 1.722 -1.037", "O 2.888 0.116 -0.784", "O -0.729 1.073 0.211", "O 0.993 -1.282 -2.286", "H 1.923 -0.079 0.686", "H -0.050 -1.554 -0.945", "H -1.267 -1.966 3.526", "H -1.427 0.425 3.822", "H -3.060 -0.736 2.478", "H -3.014 1.326 -0.942", "H -1.036 1.255 -2.333", "H -1.471 3.196 -0.948", "H 3.774 -0.280 -0.755", "H 3.036 1.046 -1.025", "H 1.718 -0.756 -1.877", "H 0.560 -0.672 -2.903"], "saddle 3": ["O 1.999 -0.439 -1.077", "Si 0.543 -0.650 -0.300", "O 0.590 -1.391 1.192", "Si -0.159 -2.578 -1.537", "Si -1.414 0.616 -1.127", "O 0.621 1.097 0.395", "O 1.962 1.604 1.290", "O -1.061 1.476 2.287", "H 2.549 0.305 -0.781", "H 0.811 -0.850 1.967", "H -1.367 -3.199 -0.923", "H -0.511 -2.232 -2.943", "H 0.905 -3.623 -1.590", "H -2.508 -0.392 -1.188", "H -1.952 1.843 -0.489", "H -0.990 0.947 -2.513", "H -0.065 1.273 1.151", "H 2.140 2.410 0.772", "H -1.463 2.360 2.259", "H -0.631 1.421 3.156"]}, "run_times": ["search by a learned potential (OrbMol-v2) plus a model of solvation, 4 runs (7 to 20 atoms): 25 to 1,015 s each on 16 vCPUs (AMD EPYC, Intel Xeon).", "convergence of saddles, with the descents to their ends, by B3LYP-D4 in C-PCM water, in PySCF, 10 runs (20 atoms): 334 to 2,763 s each on 8 vCPUs (AMD EPYC, Intel Xeon).", "relaxation of the lowest candidates by B3LYP-D4 in C-PCM water, in PySCF, 3 runs (20 atoms): 229 to 387 s each on 8 vCPUs (AMD EPYC, Intel Xeon).", "search by a learned potential (OrbMol-v2) plus a model of solvation, 2 runs (20 atoms): 289 to 323 s each on 32 vCPUs (AMD EPYC).", "vibrations by B3LYP-D4 in C-PCM water, in PySCF, 8 runs (14 to 20 atoms): 86 to 385 s each on 16 vCPUs (AMD EPYC, Intel Xeon).", "def2-TZVPD single points in PySCF, in four functionals in SMD water, and in ωB97M-V also in C-PCM and a vacuum, 17 runs (3 to 20 atoms): 18 to 589 s each on 4 vCPUs (AMD EPYC, Intel Xeon).", "relaxation of the lowest candidates by B3LYP-D4 in C-PCM water, in PySCF, 5 runs (3 to 14 atoms): 17 to 145 s each on 4 vCPUs (AMD EPYC).", "vibrations by B3LYP-D4 in C-PCM water, in PySCF, 4 runs (3 to 13 atoms): 7 to 368 s each on 4 vCPUs (AMD EPYC).", "search by a learned potential (OrbMol-v2) plus a model of solvation, 3 runs (3 to 7 atoms): 10 to 306 s each on 4 vCPUs (AMD EPYC)."]}